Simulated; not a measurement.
{"formula": "Ba2Zn2O2TeSe", "space_group": "P3m1", "property": "Raman spectrum", "method": {"name": "harmonic modes at Γ, from force constants, Born charges and Raman tensors by perturbation theory in r²SCAN, with Placzek's formula for a powder's areas at 532 nm and 300 K, off resonance", "program": "The DFT code, with our own scripts for the modes, their symmetries and their areas", "known_error": "In our tests on 40 insulators, half of 110 measured Raman lines were met within 1.4%, and nine in ten within 7%; the line of largest area was the one that is measured strongest in 8 of 10 crystals (whose spectra we took from memory), and no efficiency was set against a measured one."}, "notes": ["Strongest means of largest area. Widths aren't calculated, and a narrow line may stand taller.", "Only a few kinds of bond are examined in naming a mode's motion, so it may also stretch others.", "Polar modes are given at their transverse frequencies, with only the Raman area that is scattered within about 15 cm⁻¹ of those. Their longitudinal and oblique waves scatter at other frequencies, and are left out of the lines, the total and the shares.", "Stability away from Γ wasn't calculated.", "The values leave out spin–orbit coupling.", "The remaining notes are on the crystal's structure and ground state.", "The gap of an oxide of Zn, Cd, In or tetravalent Sn in r²SCAN is often half the real one.", "With spin–orbit coupling a gap in r²SCAN is usually too narrow, so it needn't be nearer the real one than the gap without."], "caution": "Some of these results are doubtful; see the notes after them.", "values": {"lines_allowed_by_symmetry": 14, "strongest_line_cm-1": 63, "strongest_line_percent_of_area": 20, "strongest_line_efficiency_1e-9_per_cm_per_sr": 130, "total_efficiency_1e-9_per_cm_per_sr": 620, "lines": [{"frequency_cm-1": 42, "symmetry": "E", "area_percent_of_strongest": null, "kinetic_energy_and_motion": "Ba 44%, Zn 24%, Te 18%"}, {"frequency_cm-1": 63, "symmetry": "E", "area_percent_of_strongest": 100, "kinetic_energy_and_motion": "Ba 53%, Te 24%"}, {"frequency_cm-1": 77, "symmetry": "E", "area_percent_of_strongest": 59, "kinetic_energy_and_motion": "Ba 48%, Zn 24%, Se 21%"}, {"frequency_cm-1": 78, "symmetry": "A1", "area_percent_of_strongest": 9, "kinetic_energy_and_motion": "Ba 37%, Zn 29%, Te 18%"}, {"frequency_cm-1": 108, "symmetry": "A1", "area_percent_of_strongest": 35, "kinetic_energy_and_motion": "Ba 56%, Te 43%"}, {"frequency_cm-1": 121, "symmetry": "A1", "area_percent_of_strongest": 31, "kinetic_energy_and_motion": "Se 50%, Ba 44%"}, {"frequency_cm-1": 131, "symmetry": "E", "area_percent_of_strongest": 87, "kinetic_energy_and_motion": "Zn 51%, Se 49%; stretches Zn–Se"}, {"frequency_cm-1": 150, "symmetry": "E", "area_percent_of_strongest": 67, "kinetic_energy_and_motion": "Zn 68%, Te 32%; stretches Zn–Te"}, {"frequency_cm-1": 177, "symmetry": "A1", "area_percent_of_strongest": 9, "kinetic_energy_and_motion": "Zn 65%; shifts ZnO groups"}, {"frequency_cm-1": 183, "symmetry": "A1", "area_percent_of_strongest": 4, "kinetic_energy_and_motion": "Zn 54%, Se 22%; shifts ZnO groups"}, {"frequency_cm-1": 279, "symmetry": "E", "area_percent_of_strongest": 38, "kinetic_energy_and_motion": "O 93%; turns ZnO groups"}, {"frequency_cm-1": 282, "symmetry": "E", "area_percent_of_strongest": 41, "kinetic_energy_and_motion": "O 93%; turns ZnO groups"}, {"frequency_cm-1": 527, "symmetry": "A1", "area_percent_of_strongest": 4, "kinetic_energy_and_motion": "O 86%; stretches Zn–O"}, {"frequency_cm-1": 583, "symmetry": "A1", "area_percent_of_strongest": 5, "kinetic_energy_and_motion": "O 87%; stretches Zn–O"}], "optical_modes_by_where_symmetry_allows_them": {"Raman and infrared": "7A1 + 7E"}, "mean_electronic_permittivity": 5.25}, "structure": {"cell": {"a": 4.248, "c": 12.517}, "sites": [["Ba", "1a", 0, 0, 0], ["Ba", "1b", "1/3", "2/3", 0.4819], ["Zn", "1c", "2/3", "1/3", 0.2711], ["Zn", "1c", "2/3", "1/3", 0.7892], ["O", "1c", "2/3", "1/3", 0.4217], ["O", "1c", "2/3", "1/3", 0.9403], ["Te", "1a", 0, 0, 0.7044], ["Se", "1b", "1/3", "2/3", 0.2038]], "relaxed_in": "r²SCAN", "starting_structure": "a calculated one from the Open Quantum Materials Database"}, "ground_state": {"method": "r²SCAN", "program": "dft", "energy_above_hull_meV_per_atom": 43, "magnetic_order": "none"}, "notes_on_the_results": {"notes": ["Its lines under 50 cm⁻¹ aren't counted among the strongest, in the shares or in the efficiencies. They lie close to the laser's own line, and their areas go nearly as the inverse square of an unsure frequency. As calculated, and in percent of the strongest line above 50 cm⁻¹, the area is 10 at 42 cm⁻¹.", "The line at 131 cm⁻¹ is 87% as strong as the strongest, so a small error could make them change places.", "For the three strongest lines above 50 cm⁻¹, the sites with at least 15% of the kinetic energy are: Ba1 (42%) and Te (24%) in the E line at 63 cm⁻¹; Zn1 (51%) and Se (49%) in the E line at 131 cm⁻¹; Zn2 (68%) and Te (32%) in the E line at 150 cm⁻¹. An element's sites are numbered in the structure's order.", "With a least direct gap of only 1.48 eV in r²SCAN, the Raman strengths are rough, and in our test a gap of 1.2 eV gave ZnO the wrong strongest line. They grow fast as a gap narrows, so any error in the gap shows in them, and a laser of 2.33 eV that is near the real gap, or above it, gives other strengths, by resonance."]}, "run_times": {"this_property": ["r²SCAN DFPT Γ-point phonons, permittivity and Born charges with their ground state (8 atoms, 144 k-points, further k-points of its own for the field's response): 42 s on 16 vCPUs (AMD EPYC).", "r²SCAN DFPT Raman tensors and χ⁽²⁾ with their ground state (8 atoms, 72 k-points, 400-point k-mesh for the density and further k-points of its own for the field's response): 2.8 min on 16 vCPUs (AMD EPYC).", "Together these used 56 vCPU-minutes."]}}